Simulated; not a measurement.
{"formula": "TaNb2Pd", "space_group": "P4mm", "property": "orbital make-up of the electronic states", "method": {"name": "r²SCAN, with Löwdin's projections of the states", "program": "our DFT code", "known_error": "In our tests on 61 crystals, our DFT code and VASP agreed within 0.05 eV on a centre and 1 point on a share nine times in ten, but another choice of orbitals often changes a share by 10 to 60% of itself, and typically moves a centre by 0.1 eV, or by 0.3 for an early metal's d and 0.7 for a metal's p."}, "notes": ["Our DFT code projects the states on free atoms' orbitals, made orthogonal by Löwdin's method, and our own script averages over energy, so counts and shares are approximate.", "A shell's centre is the mean energy of the middle 80% of its filled states, over all its element's atoms, and its marks are the means around their 10% and 90% points. Its count includes its share of the bonds, so a formally empty shell has one too.", "Energies are from the Fermi level, and states are counted down to −12 eV, or −17 for Ta 5d and Nb 4d. A shell may have gaps between its marks, so its centre is a mean and needn't be a level. Weight in a distant band can pull a mark far out, and the centre too.", "Densities of states are of both spins, and are converged to about 5%, except beside narrow peaks and in dips. Those at the Fermi level are averaged over about 0.1 eV, so beside a steep edge they take in its tail.", "The rest of the states lies in shells that aren't named, such as most elements' outer s, or in no orbital, as between the atoms. Most metals' empty p shells aren't projected on, so their neighbours' counts and shares take in part of that weight.", "These states are calculated without spin–orbit coupling, which would split Ta 5d."], "structure": {"cell": {"a": 3.311, "c": 6.292}, "sites": [["Ta", "1a", 0, 0, 0], ["Nb", "1a", 0, 0, 0.4889], ["Nb", "1b", 0.5, 0.5, 0.2464], ["Pd", "1b", 0.5, 0.5, 0.7491]], "relaxed_in": "r²SCAN", "starting_structure": "a calculated one from the Alexandria database"}, "values": {"filled_shells": {"Ta 5d": {"electrons_per_atom": 3.8, "centre_eV": -2.31, "lower_mark_eV": -4.7, "upper_mark_eV": -0.5}, "Nb 4d": {"electrons_per_atom": 4.3, "centre_eV": -2.07, "lower_mark_eV": -4.3, "upper_mark_eV": -0.5}, "Pd 4d": {"electrons_per_atom": 9.1, "centre_eV": -3.93, "lower_mark_eV": -5.0, "upper_mark_eV": -1.9}}, "states_at_the_fermi_level_per_eV_per_atom": 1.0, "mean_states_per_eV_per_atom_in_ranges_from_the_fermi_level": {"−1.5 to 0 eV": 0.98, "−0.3 to 0 eV": 0.88, "0 to 0.3 eV": 0.99, "0 to 1.5 eV": 0.83}, "shares_at_the_fermi_level_percent": {"Nb 4d": 50, "Ta 5d": 26, "Pd 4d": 11, "the rest": 13}, "states_at_the_fermi_level_per_eV_per_atom_of_its_element": {"Ta 5d": 1.05, "Nb 4d": 0.99, "Pd 4d": 0.43}}, "ground_state": {"method": "r²SCAN", "program": "our DFT code", "energy_above_hull_meV_per_atom": 82, "magnetic_order": "none"}, "notes_on_the_results": {"notes": ["Within 1.5 eV of the Fermi level the density of states, per eV and atom and averaged over about 0.1 eV, is highest (1.51) at −1.45 eV. It stays above half of that from −2.33 to −0.83 eV, which reaches beyond those 1.5 eV. Within 1.5 eV of the Fermi level it is lowest (0.50) at +0.80 eV."]}, "run_times": {"this_property": ["Our DFT code, r²SCAN single point with density of states (4 atoms, 726 k-points, 4,400-point k-mesh for the density of states): 50 s on 4 vCPUs (Intel Xeon)."]}}